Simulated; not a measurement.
{"formula": "AgRhF5", "space_group": "C2/c", "property": "electric field gradients and quadrupole couplings", "method": {"name": "r²SCAN", "program": "dft", "known_error": "In our tests on 74 crystals, none a known magnet or with a U, 83 quadrupole couplings lay typically 10% from the measured ones, but small ones can be far off, and in four salts with nearly degenerate d orbitals Fe's Mössbauer splittings were mostly 1.6 to 3 times too large."}, "notes": ["The gradients are for atoms at rest. Vzz is the tensor's principal value of largest size. A site's number counts its element's sites in the structure's order.", "The gradients are those of the magnetic state, whose order, uneven filling of the orbitals or slight distortion can give a site a gradient or an asymmetry that the structure's symmetry forbids. Where it makes a site's atoms differ, the largest is given.", "The remaining notes are on the crystal's structure and ground state.", "Without a U, r²SCAN can turn an insulating oxide or halide with moments into a metal.", "r²SCAN can give a metal moments that are too large, or that the real one lacks, and can choose the wrong order."], "caution": "Some of these results are doubtful; see the notes after them.", "structure": {"cell": {"a": 7.669, "b": 7.733, "c": 7.383, "beta": 116.87}, "sites": [["Ag", "4a", 0, 0, 0], ["Rh", "4b", 0, 0.5, 0], ["F", "4e", 0, 0.4062, 0.25], ["F", "8f", 0.061, 0.2696, 0.9554], ["F", "8f", 0.2237, 0.049, 0.3565]], "relaxed_in": "r²SCAN", "starting_structure": "a guess, made by putting other elements into another crystal's structure, and relaxing or resizing it with learned potentials"}, "values": {"sites": {"Ag": {"Vzz_1e21_V_per_m2": 4.63, "asymmetry": 0.48, "Vzz_axis": "at 32° to its shortest bond (to F)"}, "Rh": {"Vzz_1e21_V_per_m2": -6.91, "asymmetry": 0.66}, "F1": {"Vzz_1e21_V_per_m2": 18.9, "asymmetry": 0.54}, "F2": {"Vzz_1e21_V_per_m2": 17.8, "asymmetry": 0.51}, "F3": {"Vzz_1e21_V_per_m2": 15.8, "asymmetry": 0.28}}}, "ground_state": {"method": "r²SCAN", "program": "dft", "energy_above_hull_meV_per_atom": 7, "magnetic_order": "ferromagnetic", "kind_of_order_is_decided_in_this_method": false}, "notes_on_the_results": {"notes": ["By Löwdin's projections, Ag's d orbitals hold 9.70 electrons, and dxy + dx²−y² − (dxz + dyz)/2 − dz² is +0.14, with z along the axis of Vzz. These counts move charge from anions to cations, so they compare only between sites with like neighbours, and to about 0.03 electron. A positive imbalance makes Vzz more positive, but uneven p orbitals, which aren't counted, often outweigh it.", "At Rh, F1, F2 and F3, a coarser mesh of k-points may change the gradient by up to a quarter, or by 0.04 × 10²¹ V/m² where it is small.", "The remaining notes are on the crystal's structure and ground state.", "The magnetic order is undecided, since the lowest states are too close to rank with confidence.", "The ground state leaves out spin–orbit coupling, which is strong on Rh, and can change or remove the moments, and with them the order and any gap."]}, "run_times": {"this_property": ["r²SCAN single point with electric field gradients, 2 runs (14 atoms, spin-polarised): 42 s (484 k-points) and 92 s (1,125 k-points) on 16 vCPUs (AMD EPYC).", "r²SCAN single point (14 atoms, 484 k-points, spin-polarised): 54 s on 16 vCPUs (AMD EPYC).", "Together these used 50 vCPU-minutes."]}}